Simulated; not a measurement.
{"formula": "La4CuAl3O12", "space_group": "Im-3m", "property": "magnetic ground state among collinear orders", "method": {"name": "r²SCAN", "program": "dft", "known_error": "On insulators without a U in our tests, it told rightly whether a magnet has a net moment or is an antiferromagnet in 124 of 135, missed measured ordered moments by 0.4 μB on average, and gave an order to 9 of 22 that really have none. Its competing phases and elements may have used any of our builds. Put on one zero, their energies agreed within 0.13 meV per atom in nine of ten, but about one magnetic run in fifty ended in another state."}, "notes": ["The moments are spins alone, and a site's is that within a sphere whose radius is about 0.4 of its atom's shortest bond.", "A label such as O2 counts that element's sites, in the structure's order."], "caution": "Some of these results are doubtful; see the notes after them.", "values": {"magnetic_order": "antiferromagnetic", "kind_of_order_is_decided_in_this_method": true, "net_moment_μB_per_formula_unit": 0.0, "site_moments_μB": {"Cu": [1.08, -1.08], "O2": [0.13, -0.13]}, "list_of_orders": [{"order": "the ground state's order (spins opposed in half of the Cu–Cu pairs at 6.59 Å)", "energy_meV_per_magnetic_atom": -1.3}, {"order": "spins opposed in all of the Cu–Cu pairs at 6.59 Å", "energy_meV_per_magnetic_atom": -0.4}, {"order": "parallel spins", "energy_meV_per_magnetic_atom": 0}, {"order": "no moments", "energy_meV_per_magnetic_atom": 892}]}, "structure": {"cell": {"a": 7.61}, "sites": [["La", "8c", 0.25, 0.25, 0.25], ["Cu", "2a", 0, 0, 0], ["Al", "6b", 0, 0.5, 0.5], ["O", "12d", 0.25, 0, 0.5], ["O", "12e", 0.255, 0, 0]], "relaxed_in": "r²SCAN", "starting_structure": "a calculated one from the Alexandria database"}, "ground_state": {"method": "r²SCAN", "program": "dft", "energy_above_hull_meV_per_atom": 37}, "notes_on_the_results": {"notes": ["By their coarse meshes of k-points, the list's energies can be several meV off.", "Spins are opposed in half of the Cu–Cu pairs at 6.59 Å and in 2/3 at 7.61 Å. The spins form alternating (110) layers, 5.4 Å apart. With its spins parallel, the net moment is 2.00 μB per formula unit, which counts the spin outside the spheres too.", "This is the lowest state found from four collinear starts. The list's distances and energies, per Cu, are from rougher runs with fewer k-points, on the structure relaxed from parallel spins. With the full k-points, and relaxed only where that promised a gain, this state lies 1.3 meV per Cu below parallel spins. Relaxing this order promised next to no gain, so its structure is the one to which the parallel start relaxed. In the list, the state at +892 is a metal.", "Without a U, the gap in r²SCAN of a compound with moments on an open d shell can be several times too narrow."]}}